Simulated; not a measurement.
{"material": "CoSi₂ on AlAs(001)", "family": "semiconductors under one contact", "design": {"semiconductor": "AlAs", "face": "(001)", "contact": "CoSi2"}, "name": "CoSi₂ on AlAs(001)", "semiconductor": "AlAs", "semiconductor_face": "(001)", "contact": "CoSi2", "contact_structure": "fluorite type", "contact_space_group": "Fm-3m", "spin": "none, so any magnetic order is left out", "terminating_element": null, "segregated_element": null, "method": "Periodic cells of alternating semiconductor and contact, each with two interfaces and its own orientation of the contact, which takes the strain. The learned potential PET-MAD chose each cell's endings and arrangement. Our DFT code then relaxed all but the semiconductor's middle in r²SCAN (PAW, 480 eV). A barrier joins r²SCAN's Fermi level to the bulk's HSE06 band edges through the electrostatic potential in that middle, with spin–orbit coupling in the valence edge. It and the interface energy are means of the cell's two interfaces. The interface energy is against the bulk semiconductor and the strained contact, whose strain energy is the learned potential's, at the chemical potentials given, which are in the middle of any range that is left free, and against the pure element for any added atoms. That with no reservoir has each cell at the potentials that favour it least, of those that the two crystals allow. A relaxation has settled once its forces are under 0.12 eV/Å and the next step promises under 0.03 eV, or once they are under 0.35 eV/Å and two steps have gained under 0.03 eV.", "check_against_measurements": {"summary": "The calculated electron barriers were compared with 84 published values, for cleanly laid metals and a few silicides on 16 semiconductors, and their difference between two semiconductors under one contact was 0.42 eV off (root mean square), or 0.38 eV without two partly finished cases. Diamond, SiC, GaN and ZnO were then set aside, as their barriers had been 0.6 to 1.2 eV off in separate checks of changing the contact, and on the other eleven it was 0.30 eV off, against 0.58 eV for predicting none, with barriers that were 0.16 eV too low on average, and nearly 0.4 eV on ZnS, ZnTe and CdTe. The difference between two contacts on one III–V crystal was worse than predicting none, and so was that between two nitrides or other such compounds on Si or Ge. On Ge, counting a later comparison, six of the seven contacts that were calculated under 0.35 eV measure 0.49 to 0.60. The ordered alloys, InAs, GaSb, AlSb, AlP, BP, BAs, BeTe, CdSe, the polar faces of CdS, compound contacts on any of these but Si and Ge, hole barriers, interface energies and the effect of changing the face are unchecked.", "properties": {"electron barrier": {"bar": "missed, with an error in a change of 0.42 eV, against a bar of 0.40 and 1.50 for predicting no change, once two partly finished cases are counted", "least_change_taken_as_resolved": "0.45 eV"}}, "failed": {"a barrier's change between two contacts on one III–V crystal": "an error in a change of 0.22 eV, against a bar of 0.40 and 0.17 for predicting no change", "a barrier's change between two nitrides or other such compounds on Si or Ge": "an error in a change of 0.36 eV, against a bar of 0.40 and 0.26 for predicting no change"}}, "notes": ["arsenic's chemical potential is against its layers as r²SCAN relaxed them, which lie much further apart than in grey arsenic", "every interface is clean and at 0 K; the search lets the outer 3 to 4 Å of each crystal mix, which for a reactive metal can take up most or all of the contact, as that may be only 11 Å thick", "the search is short and can miss the lowest arrangement, and the barriers have no image lowering or band bending", "the k-mesh is shifted to leave out the zone's centre, so states at a band's very edge aren't sampled; a negative barrier means that the Fermi level lies in the band, and its size is rough", "VASP supplied the band edges' small steps from the k-mesh to the true extrema, and the spin–orbit shift"], "caution": "Some of these results are doubtful; see the notes after them.", "electron_barrier_eV": 0.93, "hole_barrier_eV": 1.06, "hse06_band_gap_eV": 1.99, "interface_energy_J_per_m2": 1.64, "interface_energy_with_no_reservoir_J_per_m2": 2.04, "values_are": "means over the cells", "cells_without_a_result": 0, "barrier_standard_error_eV": 0.07, "barrier_standard_error_is": "from the 0.14 eV by which such a contact's cells usually scatter", "chemical_potentials_against_the_elements_eV": {"Al": -0.63, "As": -0.63, "Co": -0.62, "Si": -0.31}, "cells": [{"contact_face": "(110)", "contact_strains_percent": [6.8, 0.7], "area_angstrom2": 64.4, "formula": "Al32As36Co24Si48", "electron_barrier_eV": 0.97, "hole_barrier_eV": 1.03, "interface_energy_J_per_m2": 1.63, "k_mesh": [6, 2, 1], "largest_force_eV_per_angstrom": 0.11, "relaxation_settled": true, "thickest_mixed_layer_angstrom": 0.0, "contact_atoms": 72, "contact_atoms_over_3.6_angstrom_from_the_semiconductors": 50, "structure_from_the_learned_potential": {"lattice_angstrom": [[4.014, 4.014, 0.0], [-8.028, 8.028, 0.0], [0.027, -0.045, 38.986]], "species": ["Si", "Si", "Si", "Si", "Co", "Co", "Co", "Si", "Si", "Co", "Co", "Si", "Si", "Si", "Si", "Si", "Si", "Co", "As", "As", "As", "As", "Al", "Al", "Al", "Al", "As", "As", "As", "As", "Al", "Al", "Al", "Al", "As", "As", "As", "As", "Al", "Al", "Al", "Al", "As", "As", "As", "As", "Al", "Al", "Al", "Al", "As", "As", "As", "As", "Al", "Al", "Al", "Al", "As", "As", "As", "As", "Al", "Al", "Al", "Al", "As", "As", "As", "As", "Al", "Al", "Al", "Al", "As", "As", "As", "As", "Al", "Al", "Al", "Al", "As", "As", "As", "As", "Co", "Si", "Si", "Si", "Si", "Si", "Si", "Co", "Co", "Si", "Si", "Co", "Co", "Co", "Si", "Si", "Si", "Si", "Co", "Co", "Co", "Si", "Si", "Si", "Si", "Si", "Si", "Co", "Co", "Co", "Si", "Si", "Si", "Si", "Si", "Si", "Co", "Co", "Co", "Si", "Si", "Si", "Si", "Si", "Si", "Co", "Co", "Co", "Si", "Si", "Si", "Si", "Si", "Si"], "cartesian_positions_angstrom": [[-1.612, 7.786, -15.065], [-3.744, 5.655, -15.061], [-6.453, 8.324, -15.065], [-4.323, 10.444, -15.061], [-2.027, 10.061, -15.005], [3.272, 4.716, -14.936], [-3.313, 3.355, -14.93], [0.939, 5.045, -14.92], [-0.982, 3.031, -14.918], [-2.703, 6.755, -13.377], [-5.364, 9.352, -13.368], [-4.925, 7.151, -13.354], [-3.133, 8.96, -13.339], [2.261, 3.57, -13.287], [0.422, 1.679, -13.278], [-2.31, 4.504, -13.27], [-0.464, 6.387, -13.272], [-0.018, 4.029, -12.941], [-4.181, 10.464, -11.506], [-3.843, 5.636, -11.501], [0.051, 5.657, -11.166], [-0.071, 2.399, -11.166], [-2.012, 10.028, -10.217], [2.018, 2.037, -9.92], [-2.023, 5.989, -9.899], [1.999, 6.022, -9.79], [-6.009, 7.974, -8.638], [-2.018, 8.082, -8.628], [2.047, 3.995, -8.427], [-2.048, 4.027, -8.418], [-4.016, 8.03, -7.167], [-7.966, 8.002, -7.089], [-0.062, 8.055, -7.08], [0.002, 4.013, -7.051], [0.015, 1.988, -5.675], [-0.014, 6.037, -5.674], [-4.021, 6.053, -5.691], [-4.007, 10.006, -5.692], [-2.007, 10.034, -4.257], [2.007, 2.007, -4.257], [-2.007, 2.007, -4.257], [-2.007, 6.021, -4.257], [-6.021, 8.028, -2.838], [2.007, 4.014, -2.838], [-2.007, 4.014, -2.838], [-2.007, 8.028, -2.838], [0.0, 8.028, -1.419], [-4.014, 8.028, -1.419], [0.0, 0.0, -1.419], [0.0, 4.014, -1.419], [-4.014, 6.021, 0.0], [-4.014, 10.034, 0.0], [0.0, 2.007, 0.0], [0.0, 6.021, 0.0], [-2.007, 2.007, 1.419], [-2.007, 6.021, 1.419], [-2.007, 10.034, 1.419], [2.007, 2.007, 1.419], [-2.007, 4.014, 2.838], [-2.007, 8.028, 2.838], [-6.021, 8.028, 2.838], [2.007, 4.014, 2.838], [0.0, 0.0, 4.257], [0.0, 4.014, 4.257], [-4.014, 4.014, 4.257], [-4.014, 8.028, 4.257], [-0.028, 2.013, 5.693], [0.032, 6.013, 5.692], [-3.997, 6.006, 5.675], [-4.031, 10.049, 5.676], [-6.021, 6.023, 7.053], [-1.98, 5.958, 7.082], [1.982, 2.07, 7.087], [2.009, 6.02, 7.166], [-1.991, 7.985, 8.42], [-6.035, 8.069, 8.429], [-1.954, 4.003, 8.631], [1.956, 4.026, 8.635], [-4.009, 8.023, 9.794], [-0.034, 8.014, 9.905], [-7.995, 8.043, 9.917], [-0.003, 4.014, 10.21], [-3.628, 9.97, 11.167], [-4.389, 6.076, 11.17], [-0.394, 6.191, 11.506], [0.415, 1.843, 11.51], [-2.001, 10.023, 12.946], [-4.356, 10.467, 13.279], [-3.664, 5.56, 13.28], [-1.535, 7.734, 13.279], [-6.481, 8.291, 13.286], [-1.096, 2.897, 13.352], [1.111, 5.109, 13.357], [3.312, 4.681, 13.37], [-3.298, 3.321, 13.383], [-5.008, 6.969, 14.923], [-3.007, 9.063, 14.921], [-2.684, 6.73, 14.935], [-5.335, 9.302, 14.937], [0.007, 3.999, 15.011], [0.393, 1.704, 15.065], [2.283, 3.591, 15.068], [-0.386, 6.294, 15.066], [-2.266, 4.416, 15.069], [3.362, 4.654, 16.839], [0.661, 7.358, 16.837], [-2.002, 10.02, 16.779], [-3.71, 5.666, 16.798], [-6.362, 8.308, 16.802], [-1.046, 2.944, 16.84], [-4.304, 10.363, 16.801], [1.059, 5.056, 16.84], [-1.652, 7.721, 16.803], [0.004, 3.999, 18.607], [-2.677, 6.679, 18.612], [-5.341, 9.344, 18.613], [-3.047, 8.972, 18.589], [2.288, 3.599, 18.607], [-0.392, 6.286, 18.606], [0.406, 1.714, 18.607], [-2.276, 4.398, 18.607], [-4.967, 7.052, 18.59], [0.679, 7.336, 20.375], [-2.002, 10.016, 20.379], [3.343, 4.672, 20.374], [-6.415, 8.285, 20.381], [-1.039, 2.953, 20.399], [-3.727, 5.607, 20.382], [1.052, 5.042, 20.4], [-1.6, 7.734, 20.382], [-4.284, 10.417, 20.382], [-2.656, 6.658, 22.151], [-5.36, 9.358, 22.146], [0.004, 3.995, 22.211], [2.307, 3.648, 22.185], [-0.334, 6.303, 22.19], [-3.054, 8.966, 22.15], [-2.295, 4.342, 22.186], [-4.958, 7.054, 22.15], [0.35, 1.691, 22.188]]}, "structure_relaxed_in_r2scan": {"lattice_angstrom": [[4.014, 4.014, 0.0], [-8.028, 8.028, 0.0], [0.021, -0.031, 39.05]], "species": ["Si", "Si", "Si", "Si", "Co", "Co", "Co", "Si", "Si", "Co", "Co", "Si", "Si", "Si", "Si", "Si", "Si", "Co", "As", "As", "As", "As", "Al", "Al", "Al", "Al", "As", "As", "As", "As", "Al", "Al", "Al", "Al", "As", "As", "As", "As", "Al", "Al", "Al", "Al", "As", "As", "As", "As", "Al", "Al", "Al", "Al", "As", "As", "As", "As", "Al", "Al", "Al", "Al", "As", "As", "As", "As", "Al", "Al", "Al", "Al", "As", "As", "As", "As", "Al", "Al", "Al", "Al", "As", "As", "As", "As", "Al", "Al", "Al", "Al", "As", "As", "As", "As", "Co", "Si", "Si", "Si", "Si", "Si", "Si", "Co", "Co", "Si", "Si", "Co", "Co", "Co", "Si", "Si", "Si", "Si", "Co", "Co", "Co", "Si", "Si", "Si", "Si", "Si", "Si", "Co", "Co", "Co", "Si", "Si", "Si", "Si", "Si", "Si", "Co", "Co", "Co", "Si", "Si", "Si", "Si", "Si", "Si", "Co", "Co", "Co", "Si", "Si", "Si", "Si", "Si", "Si"], "cartesian_positions_angstrom": [[-1.643, 7.756, -15.045], [-3.724, 5.673, -15.053], [-6.413, 8.339, -15.044], [-4.333, 10.419, -15.054], [-2.021, 10.054, -14.994], [3.294, 4.706, -14.924], [-3.324, 3.359, -14.922], [0.942, 5.026, -14.903], [-0.973, 3.039, -14.902], [-2.71, 6.735, -13.344], [-5.346, 9.36, -13.341], [-4.954, 7.147, -13.294], [-3.101, 8.949, -13.291], [2.287, 3.594, -13.224], [0.446, 1.697, -13.274], [-2.319, 4.47, -13.218], [-0.477, 6.366, -13.271], [-0.013, 4.03, -12.917], [-4.167, 10.486, -11.482], [-3.872, 5.604, -11.481], [0.032, 5.69, -11.143], [-0.049, 2.366, -11.141], [-2.015, 10.037, -10.201], [2.033, 2.037, -9.907], [-2.045, 6.001, -9.899], [2.0, 6.026, -9.797], [-6.01, 7.974, -8.628], [-2.025, 8.091, -8.624], [2.039, 4.002, -8.421], [-2.046, 4.034, -8.418], [-4.018, 8.031, -7.165], [-7.972, 8.007, -7.09], [-0.062, 8.054, -7.087], [-0.002, 4.016, -7.048], [0.014, 1.989, -5.669], [-0.015, 6.042, -5.669], [-4.022, 6.052, -5.688], [-4.007, 10.009, -5.689], [-2.007, 10.034, -4.257], [2.007, 2.007, -4.257], [-2.007, 2.007, -4.257], [-2.007, 6.021, -4.257], [-6.021, 8.028, -2.838], [2.007, 4.014, -2.838], [-2.007, 4.014, -2.838], [-2.007, 8.028, -2.838], [0.0, 8.028, -1.419], [-4.014, 8.028, -1.419], [0.0, 0.0, -1.419], [0.0, 4.014, -1.419], [-4.014, 6.021, 0.0], [-4.014, 10.034, 0.0], [0.0, 2.007, 0.0], [0.0, 6.021, 0.0], [-2.007, 2.007, 1.419], [-2.007, 6.021, 1.419], [-2.007, 10.034, 1.419], [2.007, 2.007, 1.419], [-2.007, 4.014, 2.838], [-2.007, 8.028, 2.838], [-6.021, 8.028, 2.838], [2.007, 4.014, 2.838], [0.0, 0.0, 4.257], [0.0, 4.014, 4.257], [-4.014, 4.014, 4.257], [-4.014, 8.028, 4.257], [-0.027, 2.014, 5.687], [0.029, 6.013, 5.686], [-3.994, 6.006, 5.667], [-4.034, 10.048, 5.667], [-6.021, 6.02, 7.044], [-1.983, 5.959, 7.084], [1.984, 2.065, 7.086], [2.008, 6.018, 7.162], [-1.991, 7.99, 8.412], [-6.036, 8.061, 8.414], [-1.948, 3.997, 8.619], [1.948, 4.026, 8.622], [-4.013, 8.023, 9.788], [-0.025, 7.991, 9.891], [-8.003, 8.057, 9.896], [-0.002, 4.009, 10.194], [-3.665, 9.99, 11.129], [-4.355, 6.055, 11.13], [-0.431, 6.165, 11.469], [0.442, 1.856, 11.471], [-2.002, 10.026, 12.905], [-4.337, 10.485, 13.26], [-3.681, 5.549, 13.259], [-1.564, 7.72, 13.207], [-6.453, 8.313, 13.21], [-1.1, 2.925, 13.278], [1.112, 5.084, 13.28], [3.326, 4.693, 13.326], [-3.314, 3.314, 13.329], [-5.022, 6.968, 14.892], [-2.995, 9.066, 14.891], [-2.675, 6.714, 14.911], [-5.342, 9.32, 14.911], [0.006, 4.003, 14.982], [0.37, 1.691, 15.041], [2.305, 3.627, 15.032], [-0.36, 6.316, 15.041], [-2.293, 4.38, 15.033], [3.362, 4.657, 16.829], [0.664, 7.362, 16.829], [-2.001, 10.023, 16.752], [-3.689, 5.686, 16.778], [-6.352, 8.328, 16.775], [-1.027, 2.971, 16.826], [-4.327, 10.347, 16.778], [1.039, 5.034, 16.826], [-1.664, 7.704, 16.775], [0.006, 4.002, 18.652], [-2.672, 6.683, 18.622], [-5.344, 9.348, 18.622], [-3.032, 8.992, 18.587], [2.304, 3.625, 18.624], [-0.367, 6.308, 18.624], [0.378, 1.696, 18.624], [-2.291, 4.379, 18.624], [-4.983, 7.039, 18.587], [0.68, 7.345, 20.422], [-2.001, 10.022, 20.392], [3.346, 4.672, 20.423], [-6.391, 8.305, 20.419], [-1.025, 2.969, 20.455], [-3.709, 5.635, 20.418], [1.037, 5.034, 20.455], [-1.624, 7.726, 20.419], [-4.306, 10.395, 20.418], [-2.655, 6.667, 22.212], [-5.36, 9.364, 22.211], [0.006, 4.002, 22.289], [2.323, 3.662, 22.266], [-0.318, 6.326, 22.263], [-3.033, 8.988, 22.214], [-2.312, 4.34, 22.266], [-4.981, 7.042, 22.214], [0.332, 1.678, 22.262]]}}, {"contact_face": "(110)", "contact_strains_percent": [1.3, -4.5], "area_angstrom2": 96.7, "formula": "Al48As42Co35Si70", "electron_barrier_eV": 1.08, "hole_barrier_eV": 0.92, "interface_energy_J_per_m2": 1.7, "rough_electron_barriers_at_the_semiconductors_upper_and_lower_faces_from_the_field_in_its_middle_eV": [1.21, 0.94], "k_mesh": [4, 4, 1], "largest_force_eV_per_angstrom": 0.066, "relaxation_settled": true, "thickest_mixed_layer_angstrom": 0.0, "contact_atoms": 105, "contact_atoms_over_3.6_angstrom_from_the_semiconductors": 76, "structure_from_the_learned_potential": {"lattice_angstrom": [[4.014, 8.028, 0.0], [-8.028, 8.028, 0.0], [2.039, 0.006, 35.453]], "species": ["Co", "Co", "Co", "Co", "Co", "Si", "Si", "Si", "Si", "Si", "Si", "Si", "Si", "Si", "Si", "Si", "Si", "Si", "Si", "Si", "Si", "Si", "Si", "Co", "Co", "Co", "Co", "Si", "Si", "Co", "Al", "Al", "Al", "Al", "Al", "Al", "As", "As", "As", "As", "As", "As", "Al", "Al", "Al", "Al", "Al", "Al", "As", "As", "As", "As", "As", "As", "Al", "Al", "Al", "Al", "Al", "Al", "As", "As", "As", "As", "As", "As", "Al", "Al", "Al", "Al", "Al", "Al", "As", "As", "As", "As", "As", "As", "Al", "Al", "Al", "Al", "Al", "Al", "As", "As", "As", "As", "As", "As", "Al", "Al", "Al", "Al", "Al", "Al", "As", "As", "As", "As", "As", "As", "Al", "Al", "Al", "Al", "Al", "Al", "As", "As", "As", "As", "As", "As", "Al", "Al", "Al", "Al", "Al", "Al", "Co", "Co", "Co", "Co", "Si", "Si", "Si", "Si", "Si", "Si", "Co", "Si", "Si", "Si", "Si", "Si", "Si", "Si", "Si", "Si", "Si", "Si", "Si", "Si", "Si", "Co", "Co", "Co", "Co", "Co", "Co", "Co", "Co", "Co", "Co", "Si", "Si", "Si", "Si", "Si", "Si", "Si", "Si", "Si", "Si", "Co", "Co", "Co", "Co", "Co", "Si", "Si", "Si", "Si", "Si", "Si", "Si", "Si", "Si", "Si", "Co", "Co", "Co", "Co", "Co", "Si", "Si", "Si", "Si", "Si", "Si", "Si", "Si", "Si", "Si"], "cartesian_positions_angstrom": [[-1.206, 8.422, -13.996], [1.197, 3.599, -13.992], [2.002, 10.023, -13.972], [-3.64, 13.245, -13.927], [-4.397, 6.806, -13.926], [2.169, 5.659, -13.971], [-2.176, 6.36, -13.969], [-1.04, 4.056, -13.967], [1.035, 7.963, -13.968], [-0.23, 10.489, -13.919], [0.225, 1.531, -13.918], [-6.641, 7.264, -13.895], [-1.391, 12.784, -13.894], [-3.442, 8.887, -13.884], [-4.591, 11.163, -13.884], [-1.724, 9.514, -12.126], [-6.306, 10.528, -12.126], [2.603, 8.862, -12.114], [-2.606, 3.162, -12.111], [-3.078, 12.098, -12.072], [-0.58, 7.245, -12.095], [-4.949, 7.953, -12.064], [0.574, 4.777, -12.092], [1.639, 6.77, -12.077], [-1.645, 5.249, -12.077], [-0.851, 11.62, -11.978], [-7.177, 8.419, -11.978], [-3.895, 5.68, -11.955], [-4.14, 14.369, -11.951], [-4.014, 10.024, -11.838], [-2.013, 14.061, -10.299], [-2.068, 6.036, -9.949], [2.072, 5.999, -9.947], [2.0, 10.029, -9.908], [-2.567, 10.084, -9.884], [-5.46, 9.982, -9.882], [-2.001, 12.122, -8.609], [-6.032, 7.954, -8.597], [-2.059, 8.041, -8.536], [-5.969, 12.022, -8.533], [1.979, 8.013, -8.483], [-1.978, 4.022, -8.485], [-0.024, 12.023, -7.121], [-8.009, 8.046, -7.113], [-3.972, 12.085, -7.093], [-4.055, 7.982, -7.091], [-0.042, 8.028, -7.09], [0.04, 4.011, -7.09], [0.012, 2.01, -5.682], [0.0, 6.02, -5.683], [-0.012, 10.032, -5.685], [-4.02, 5.989, -5.676], [-4.013, 10.034, -5.706], [-4.008, 14.077, -5.676], [-2.007, 14.048, -4.257], [-6.021, 10.034, -4.257], [2.007, 6.021, -4.257], [-2.007, 2.007, -4.257], [-2.007, 6.021, -4.257], [-2.007, 10.034, -4.257], [-6.021, 8.028, -2.838], [2.007, 4.014, -2.838], [2.007, 8.028, -2.838], [-2.007, 4.014, -2.838], [-2.007, 8.028, -2.838], [-2.007, 12.041, -2.838], [-4.014, 4.014, -1.419], [-4.014, 8.028, -1.419], [-4.014, 12.041, -1.419], [0.0, 0.0, -1.419], [0.0, 4.014, -1.419], [0.0, 8.028, -1.419], [-4.014, 6.021, 0.0], [-4.014, 10.034, 0.0], [-4.014, 14.048, 0.0], [0.0, 2.007, 0.0], [0.0, 6.021, 0.0], [0.0, 10.034, 0.0], [2.007, 10.034, 1.419], [-2.007, 6.021, 1.419], [-2.007, 10.034, 1.419], [-6.021, 6.021, 1.419], [-6.021, 10.034, 1.419], [2.007, 6.021, 1.419], [-2.007, 4.014, 2.838], [-2.007, 8.028, 2.838], [-2.007, 12.041, 2.838], [-6.021, 8.028, 2.838], [2.007, 4.014, 2.838], [2.007, 8.028, 2.838], [0.0, 0.0, 4.257], [0.0, 4.014, 4.257], [0.0, 8.028, 4.257], [-4.014, 4.014, 4.257], [-4.014, 8.028, 4.257], [-4.014, 12.041, 4.257], [-0.002, 2.007, 5.707], [0.003, 6.02, 5.652], [-0.047, 10.043, 5.704], [-4.012, 6.02, 5.669], [-3.963, 10.025, 5.701], [-4.021, 14.047, 5.648], [2.006, 6.024, 7.059], [-2.021, 14.04, 7.062], [-1.994, 6.028, 7.072], [-5.976, 10.05, 7.086], [1.961, 10.023, 7.099], [-2.006, 10.034, 7.238], [-6.112, 8.024, 8.468], [-1.928, 4.018, 8.494], [-5.813, 12.062, 8.494], [1.797, 8.004, 8.504], [-1.932, 12.121, 8.62], [-2.079, 7.949, 8.629], [0.172, 4.272, 9.782], [3.847, 7.778, 9.783], [-4.199, 7.373, 9.917], [-3.846, 4.72, 9.932], [-3.888, 12.577, 10.11], [-0.126, 7.485, 10.133], [-4.298, 14.739, 11.849], [0.33, 5.326, 11.856], [-2.826, 3.608, 11.955], [-5.144, 8.428, 11.971], [-6.074, 6.336, 11.977], [0.274, 9.51, 11.973], [-1.904, 5.707, 11.984], [-4.241, 10.557, 11.978], [-0.579, 3.135, 12.004], [-7.392, 8.896, 12.006], [-1.983, 10.024, 12.027], [1.504, 7.243, 12.093], [-5.471, 12.826, 12.094], [-2.95, 7.988, 12.115], [-1.012, 12.059, 12.122], [3.136, 7.937, 13.858], [0.926, 4.101, 13.859], [-2.213, 2.468, 13.88], [-5.763, 9.57, 13.885], [-3.346, 4.736, 13.894], [-3.791, 13.668, 13.878], [-0.172, 6.397, 13.88], [-4.629, 7.3, 13.901], [-2.606, 11.188, 13.895], [-1.36, 8.873, 13.898], [0.025, 2.004, 13.889], [0.894, 8.426, 13.926], [-4.861, 11.641, 13.927], [-1.559, 13.251, 13.95], [-2.406, 6.808, 13.959], [-1.984, 10.031, 15.783], [-4.372, 14.844, 15.776], [-2.78, 3.608, 15.805], [-5.202, 8.425, 15.811], [0.406, 5.219, 15.778], [-5.382, 12.805, 15.812], [0.256, 9.582, 15.811], [-6.161, 6.366, 15.832], [-0.555, 3.154, 15.803], [-2.969, 7.981, 15.835], [-1.816, 5.669, 15.837], [-4.222, 10.481, 15.812], [1.419, 7.259, 15.811], [-0.996, 12.082, 15.833], [-7.422, 8.883, 15.804], [-1.576, 13.236, 17.727], [0.023, 2.003, 17.693], [-2.388, 6.827, 17.729], [-4.79, 11.632, 17.699], [0.825, 8.43, 17.698], [3.061, 7.975, 17.681], [-3.359, 4.763, 17.723], [-5.77, 9.577, 17.72], [-0.155, 6.374, 17.692], [-2.555, 11.181, 17.718], [-1.408, 8.883, 17.718], [-3.806, 13.688, 17.69], [-2.208, 2.459, 17.718], [-4.617, 7.272, 17.725], [1.004, 4.059, 17.682], [-5.189, 8.418, 19.65], [0.429, 5.211, 19.58], [-1.981, 10.031, 19.656], [-4.392, 14.848, 19.578], [-2.788, 3.616, 19.649], [-0.553, 3.16, 19.585], [-2.956, 7.972, 19.628], [-5.37, 12.797, 19.578], [0.248, 9.59, 19.584], [-6.174, 6.37, 19.614], [-1.004, 12.092, 19.627], [-7.421, 8.872, 19.584], [-1.8, 5.665, 19.616], [-4.208, 10.472, 19.584], [1.41, 7.263, 19.576]]}, "structure_relaxed_in_r2scan": {"lattice_angstrom": [[4.014, 8.028, 0.0], [-8.028, 8.028, 0.0], [2.033, 0.005, 35.453]], "species": ["Co", "Co", "Co", "Co", "Co", "Si", "Si", "Si", "Si", "Si", "Si", "Si", "Si", "Si", "Si", "Si", "Si", "Si", "Si", "Si", "Si", "Si", "Si", "Co", "Co", "Co", "Co", "Si", "Si", "Co", "Al", "Al", "Al", "Al", "Al", "Al", "As", "As", "As", "As", "As", "As", "Al", "Al", "Al", "Al", "Al", "Al", "As", "As", "As", "As", "As", "As", "Al", "Al", "Al", "Al", "Al", "Al", "As", "As", "As", "As", "As", "As", "Al", "Al", "Al", "Al", "Al", "Al", "As", "As", "As", "As", "As", "As", "Al", "Al", "Al", "Al", "Al", "Al", "As", "As", "As", "As", "As", "As", "Al", "Al", "Al", "Al", "Al", "Al", "As", "As", "As", "As", "As", "As", "Al", "Al", "Al", "Al", "Al", "Al", "As", "As", "As", "As", "As", "As", "Al", "Al", "Al", "Al", "Al", "Al", "Co", "Co", "Co", "Co", "Si", "Si", "Si", "Si", "Si", "Si", "Co", "Si", "Si", "Si", "Si", "Si", "Si", "Si", "Si", "Si", "Si", "Si", "Si", "Si", "Si", "Co", "Co", "Co", "Co", "Co", "Co", "Co", "Co", "Co", "Co", "Si", "Si", "Si", "Si", "Si", "Si", "Si", "Si", "Si", "Si", "Co", "Co", "Co", "Co", "Co", "Si", "Si", "Si", "Si", "Si", "Si", "Si", "Si", "Si", "Si", "Co", "Co", "Co", "Co", "Co", "Si", "Si", "Si", "Si", "Si", "Si", "Si", "Si", "Si", "Si"], "cartesian_positions_angstrom": [[-1.2, 8.414, -13.971], [1.196, 3.607, -13.969], [2.005, 10.025, -13.965], [-3.62, 13.247, -13.932], [-4.41, 6.803, -13.93], [2.188, 5.647, -13.991], [-2.191, 6.375, -13.989], [-1.043, 4.054, -13.977], [1.039, 7.968, -13.977], [-0.23, 10.481, -13.911], [0.226, 1.54, -13.909], [-6.652, 7.275, -13.904], [-1.378, 12.774, -13.904], [-3.443, 8.881, -13.889], [-4.587, 11.169, -13.889], [-1.72, 9.517, -12.123], [-6.309, 10.527, -12.124], [2.6, 8.855, -12.108], [-2.605, 3.168, -12.11], [-3.079, 12.108, -12.077], [-0.553, 7.233, -12.096], [-4.95, 7.945, -12.074], [0.548, 4.791, -12.098], [1.654, 6.767, -12.091], [-1.659, 5.255, -12.089], [-0.866, 11.616, -11.951], [-7.165, 8.428, -11.95], [-3.921, 5.681, -11.956], [-4.113, 14.367, -11.958], [-4.014, 10.026, -11.833], [-2.011, 14.055, -10.275], [-2.058, 6.017, -9.957], [2.053, 6.024, -9.955], [2.003, 10.032, -9.896], [-2.579, 10.076, -9.867], [-5.447, 9.995, -9.864], [-1.986, 12.12, -8.597], [-6.044, 7.954, -8.593], [-2.063, 8.028, -8.531], [-5.965, 12.041, -8.53], [1.979, 8.021, -8.474], [-1.98, 4.019, -8.477], [-0.019, 12.023, -7.105], [-8.011, 8.046, -7.102], [-3.966, 12.089, -7.093], [-4.061, 7.98, -7.093], [-0.051, 8.027, -7.088], [0.049, 4.014, -7.089], [0.01, 2.013, -5.679], [-0.0, 6.02, -5.68], [-0.011, 10.029, -5.68], [-4.02, 5.991, -5.669], [-4.014, 10.035, -5.706], [-4.007, 14.077, -5.669], [-2.007, 14.048, -4.257], [-6.021, 10.034, -4.257], [2.007, 6.021, -4.257], [-2.007, 2.007, -4.257], [-2.007, 6.021, -4.257], [-2.007, 10.034, -4.257], [-6.021, 8.028, -2.838], [2.007, 4.014, -2.838], [2.007, 8.028, -2.838], [-2.007, 4.014, -2.838], [-2.007, 8.028, -2.838], [-2.007, 12.041, -2.838], [-4.014, 4.014, -1.419], [-4.014, 8.028, -1.419], [-4.014, 12.041, -1.419], [0.0, 0.0, -1.419], [0.0, 4.014, -1.419], [0.0, 8.028, -1.419], [-4.014, 6.021, 0.0], [-4.014, 10.034, 0.0], [-4.014, 14.048, 0.0], [0.0, 2.007, 0.0], [0.0, 6.021, 0.0], [0.0, 10.034, 0.0], [2.007, 10.034, 1.419], [-2.007, 6.021, 1.419], [-2.007, 10.034, 1.419], [-6.021, 6.021, 1.419], [-6.021, 10.034, 1.419], [2.007, 6.021, 1.419], [-2.007, 4.014, 2.838], [-2.007, 8.028, 2.838], [-2.007, 12.041, 2.838], [-6.021, 8.028, 2.838], [2.007, 4.014, 2.838], [2.007, 8.028, 2.838], [0.0, 0.0, 4.257], [0.0, 4.014, 4.257], [0.0, 8.028, 4.257], [-4.014, 4.014, 4.257], [-4.014, 8.028, 4.257], [-4.014, 12.041, 4.257], [-0.002, 2.008, 5.705], [-0.016, 6.016, 5.647], [-0.04, 10.046, 5.695], [-4.012, 6.02, 5.679], [-3.971, 10.023, 5.693], [-4.003, 14.052, 5.642], [2.006, 6.021, 7.016], [-2.015, 14.042, 7.089], [-2.001, 6.025, 7.1], [-5.978, 10.043, 7.088], [1.964, 10.026, 7.097], [-2.006, 10.03, 7.209], [-6.07, 8.043, 8.511], [-1.96, 3.994, 8.534], [-5.851, 12.078, 8.459], [1.842, 7.99, 8.464], [-1.985, 12.09, 8.611], [-2.027, 7.976, 8.622], [0.154, 4.289, 9.767], [3.872, 7.755, 9.765], [-4.114, 7.329, 9.91], [-3.931, 4.735, 9.906], [-3.955, 12.62, 10.056], [-0.049, 7.453, 10.07], [-4.311, 14.747, 11.84], [0.342, 5.315, 11.846], [-2.818, 3.582, 11.927], [-5.146, 8.456, 11.954], [-6.066, 6.346, 11.988], [0.269, 9.485, 11.977], [-1.912, 5.701, 11.992], [-4.246, 10.584, 11.976], [-0.564, 3.124, 12.004], [-7.401, 8.9, 12.005], [-1.99, 10.026, 12.016], [1.487, 7.251, 12.091], [-5.457, 12.811, 12.094], [-2.94, 7.969, 12.11], [-1.019, 12.07, 12.109], [3.128, 7.949, 13.861], [0.933, 4.083, 13.863], [-2.217, 2.445, 13.865], [-5.762, 9.593, 13.878], [-3.35, 4.737, 13.89], [-3.787, 13.683, 13.873], [-0.177, 6.379, 13.877], [-4.625, 7.294, 13.9], [-2.601, 11.19, 13.891], [-1.368, 8.869, 13.892], [0.024, 2.002, 13.895], [0.879, 8.4, 13.929], [-4.846, 11.665, 13.933], [-1.562, 13.252, 13.941], [-2.401, 6.805, 13.957], [-1.983, 10.031, 15.789], [-4.364, 14.847, 15.783], [-2.787, 3.586, 15.794], [-5.193, 8.446, 15.804], [0.402, 5.213, 15.785], [-5.384, 12.816, 15.814], [0.254, 9.566, 15.806], [-6.158, 6.379, 15.824], [-0.558, 3.151, 15.801], [-2.964, 7.978, 15.828], [-1.819, 5.65, 15.83], [-4.22, 10.494, 15.807], [1.42, 7.245, 15.81], [-1.002, 12.083, 15.821], [-7.422, 8.883, 15.802], [-1.563, 13.245, 17.719], [0.024, 2.003, 17.703], [-2.4, 6.815, 17.724], [-4.786, 11.642, 17.703], [0.824, 8.419, 17.701], [3.058, 7.988, 17.677], [-3.355, 4.75, 17.721], [-5.772, 9.594, 17.72], [-0.169, 6.386, 17.692], [-2.553, 11.193, 17.717], [-1.411, 8.866, 17.716], [-3.794, 13.674, 17.69], [-2.207, 2.44, 17.716], [-4.623, 7.281, 17.724], [1.005, 4.044, 17.679], [-5.181, 8.44, 19.645], [0.417, 5.212, 19.57], [-1.981, 10.03, 19.646], [-4.38, 14.848, 19.568], [-2.796, 3.592, 19.643], [-0.558, 3.165, 19.595], [-2.952, 7.969, 19.626], [-5.377, 12.805, 19.591], [0.249, 9.572, 19.591], [-6.163, 6.387, 19.614], [-1.011, 12.092, 19.623], [-7.42, 8.868, 19.595], [-1.814, 5.644, 19.616], [-4.212, 10.487, 19.593], [1.413, 7.254, 19.589]]}}, {"contact_face": "(100)", "contact_strains_percent": [-4.5, -4.5], "area_angstrom2": 64.4, "formula": "Al29As28Co25Si41", "electron_barrier_eV": 0.93, "hole_barrier_eV": 1.06, "interface_energy_J_per_m2": 1.8, "k_mesh": [4, 4, 1], "largest_force_eV_per_angstrom": 0.053, "relaxation_settled": true, "thickest_mixed_layer_angstrom": 0.3, "contact_atoms": 66, "contact_atoms_over_3.6_angstrom_from_the_semiconductors": 36, "structure_from_the_learned_potential": {"lattice_angstrom": [[8.028, 0.0, 0.0], [0.0, 8.028, 0.0], [-2.361, -1.205, 32.592]], "species": ["Co", "Co", "Co", "Co", "Co", "Si", "Si", "Si", "Si", "Si", "Si", "Si", "Si", "Si", "Si", "Co", "Co", "Co", "Co", "Co", "Al", "Al", "Si", "As", "As", "As", "As", "Al", "Al", "Al", "Al", "As", "As", "As", "As", "Al", "Al", "Al", "Al", "As", "As", "As", "As", "Al", "Al", "Al", "Al", "As", "As", "As", "As", "Al", "Al", "Al", "Al", "As", "As", "As", "As", "Al", "Al", "Al", "Al", "As", "As", "As", "As", "Al", "Al", "Al", "Al", "As", "As", "As", "As", "Al", "Al", "Al", "Co", "Co", "Co", "Co", "Co", "Si", "Si", "Si", "Si", "Si", "Si", "Si", "Si", "Si", "Si", "Co", "Co", "Co", "Co", "Co", "Si", "Si", "Si", "Si", "Si", "Si", "Si", "Si", "Si", "Si", "Co", "Co", "Co", "Co", "Co", "Si", "Si", "Si", "Si", "Si", "Si", "Si", "Si", "Si", "Si"], "cartesian_positions_angstrom": [[1.35, 2.111, -13.586], [3.166, 6.867, -13.457], [7.741, 5.552, -13.43], [4.65, 3.674, -13.381], [6.255, 0.29, -13.382], [2.253, 0.502, -12.299], [0.548, 3.758, -12.257], [2.97, 2.887, -12.134], [7.87, 1.271, -12.063], [1.449, 6.142, -12.057], [6.231, 4.578, -11.976], [5.417, 2.033, -12.025], [3.841, 5.246, -11.926], [4.631, 7.65, -11.844], [7.113, 6.947, -11.654], [2.057, 4.381, -10.748], [7.128, 2.905, -10.705], [0.979, 7.878, -10.63], [3.58, 1.298, -10.659], [5.401, 6.091, -10.358], [1.345, 2.269, -9.88], [2.98, 6.313, -9.682], [5.485, 1.864, -9.555], [6.038, 4.182, -8.76], [5.984, 7.766, -8.575], [2.081, 0.25, -8.481], [2.025, 4.239, -8.381], [4.096, 3.937, -7.149], [7.985, 8.01, -7.13], [7.958, 4.092, -7.132], [4.105, 7.966, -7.02], [4.023, 5.938, -5.671], [4.029, 1.98, -5.678], [8.023, 6.048, -5.667], [8.002, 2.033, -5.743], [6.021, 2.007, -4.257], [6.021, 6.021, -4.257], [2.007, 2.007, -4.257], [2.007, 6.021, -4.257], [6.021, 4.014, -2.838], [6.021, 0.0, -2.838], [2.007, 4.014, -2.838], [2.007, 0.0, -2.838], [0.0, 0.0, -1.419], [0.0, 4.014, -1.419], [4.014, 0.0, -1.419], [4.014, 4.014, -1.419], [0.0, 2.007, 0.0], [0.0, 6.021, 0.0], [4.014, 2.007, 0.0], [4.014, 6.021, 0.0], [2.007, 6.021, 1.419], [2.007, 2.007, 1.419], [6.021, 6.021, 1.419], [6.021, 2.007, 1.419], [2.007, 0.0, 2.838], [2.007, 4.014, 2.838], [6.021, 0.0, 2.838], [6.021, 4.014, 2.838], [4.014, 4.014, 4.257], [4.014, 0.0, 4.257], [8.028, 4.014, 4.257], [8.028, 0.0, 4.257], [3.97, 5.992, 5.751], [4.055, 2.02, 5.679], [7.954, 6.029, 5.659], [8.133, 2.01, 5.666], [6.107, 2.119, 7.015], [6.01, 6.007, 7.165], [1.882, 5.914, 7.1], [2.098, 2.084, 7.155], [1.829, 8.002, 8.356], [5.748, 0.13, 8.573], [6.347, 3.994, 8.558], [1.818, 4.026, 8.752], [4.187, 3.364, 9.429], [7.835, 0.964, 9.559], [3.721, 7.148, 9.892], [7.965, 3.356, 10.302], [4.627, 1.316, 10.626], [6.136, 6.817, 10.683], [3.037, 5.007, 10.725], [1.634, 7.955, 10.734], [7.083, 4.959, 11.756], [3.872, 3.218, 11.971], [6.322, 2.475, 11.648], [0.723, 1.735, 11.822], [1.4, 4.111, 11.987], [4.711, 5.679, 12.105], [7.895, 7.36, 12.064], [3.071, 0.818, 12.184], [2.272, 6.455, 12.269], [5.493, 0.114, 12.311], [5.639, 3.932, 13.327], [2.178, 2.484, 13.398], [0.535, 5.659, 13.443], [7.131, 1.142, 13.425], [3.916, 7.253, 13.612], [7.093, 4.888, 14.936], [3.888, 3.257, 14.703], [0.675, 1.727, 15.002], [5.506, 0.152, 14.922], [2.238, 6.454, 14.897], [3.044, 0.892, 14.865], [7.893, 7.375, 14.78], [4.747, 5.615, 14.852], [1.436, 4.083, 14.851], [6.278, 2.522, 15.037], [7.884, 3.336, 16.386], [4.588, 1.747, 16.326], [1.479, 0.065, 16.3], [6.344, 6.549, 16.253], [3.105, 4.785, 16.199], [4.686, 5.712, 17.519], [1.51, 4.066, 17.707], [6.224, 2.578, 17.728], [3.07, 0.834, 17.81], [7.93, 7.297, 17.724], [0.68, 1.692, 17.722], [5.44, 0.073, 17.669], [2.309, 6.447, 17.614], [7.114, 4.957, 17.768], [3.853, 3.316, 17.812]]}, "structure_relaxed_in_r2scan": {"lattice_angstrom": [[8.028, 0.0, 0.0], [0.0, 8.028, 0.0], [-2.355, -1.213, 32.606]], "species": ["Co", "Co", "Co", "Co", "Co", "Si", "Si", "Si", "Si", "Si", "Si", "Si", "Si", "Si", "Si", "Co", "Co", "Co", "Co", "Co", "Al", "Al", "Si", "As", "As", "As", "As", "Al", "Al", "Al", "Al", "As", "As", "As", "As", "Al", "Al", "Al", "Al", "As", "As", "As", "As", "Al", "Al", "Al", "Al", "As", "As", "As", "As", "Al", "Al", "Al", "Al", "As", "As", "As", "As", "Al", "Al", "Al", "Al", "As", "As", "As", "As", "Al", "Al", "Al", "Al", "As", "As", "As", "As", "Al", "Al", "Al", "Co", "Co", "Co", "Co", "Co", "Si", "Si", "Si", "Si", "Si", "Si", "Si", "Si", "Si", "Si", "Co", "Co", "Co", "Co", "Co", "Si", "Si", "Si", "Si", "Si", "Si", "Si", "Si", "Si", "Si", "Co", "Co", "Co", "Co", "Co", "Si", "Si", "Si", "Si", "Si", "Si", "Si", "Si", "Si", "Si"], "cartesian_positions_angstrom": [[1.319, 2.093, -13.622], [3.262, 6.905, -13.431], [7.706, 5.555, -13.419], [4.672, 3.692, -13.403], [6.118, 0.176, -13.353], [2.238, 0.52, -12.314], [0.518, 3.735, -12.276], [2.954, 2.89, -12.206], [7.816, 1.232, -12.154], [1.461, 6.142, -12.06], [6.221, 4.558, -11.928], [5.381, 2.016, -12.046], [3.856, 5.241, -11.911], [4.581, 7.654, -11.694], [7.09, 6.905, -11.624], [2.058, 4.337, -10.801], [7.122, 2.831, -10.728], [0.908, 7.92, -10.674], [3.544, 1.366, -10.677], [5.397, 6.081, -10.306], [1.332, 2.264, -9.88], [2.94, 6.23, -9.659], [5.444, 1.84, -9.569], [6.057, 4.149, -8.791], [5.964, 7.774, -8.532], [2.079, 0.2, -8.515], [2.021, 4.229, -8.379], [4.114, 3.938, -7.178], [7.982, 8.033, -7.14], [7.953, 4.1, -7.141], [4.079, 7.98, -7.011], [4.027, 5.934, -5.674], [4.027, 1.997, -5.67], [8.022, 6.061, -5.669], [8.009, 2.046, -5.734], [6.021, 2.007, -4.257], [6.021, 6.021, -4.257], [2.007, 2.007, -4.257], [2.007, 6.021, -4.257], [6.021, 4.014, -2.838], [6.021, 0.0, -2.838], [2.007, 4.014, -2.838], [2.007, 0.0, -2.838], [0.0, 0.0, -1.419], [0.0, 4.014, -1.419], [4.014, 0.0, -1.419], [4.014, 4.014, -1.419], [0.0, 2.007, 0.0], [0.0, 6.021, 0.0], [4.014, 2.007, 0.0], [4.014, 6.021, 0.0], [2.007, 6.021, 1.419], [2.007, 2.007, 1.419], [6.021, 6.021, 1.419], [6.021, 2.007, 1.419], [2.007, 0.0, 2.838], [2.007, 4.014, 2.838], [6.021, 0.0, 2.838], [6.021, 4.014, 2.838], [4.014, 4.014, 4.257], [4.014, 0.0, 4.257], [8.028, 4.014, 4.257], [8.028, 0.0, 4.257], [3.967, 5.999, 5.738], [4.047, 2.015, 5.672], [7.954, 6.031, 5.663], [8.138, 2.011, 5.663], [6.106, 2.1, 7.002], [5.997, 6.016, 7.17], [1.89, 5.902, 7.116], [2.097, 2.084, 7.177], [1.827, 7.997, 8.371], [5.76, 0.142, 8.586], [6.364, 3.99, 8.5], [1.849, 4.014, 8.768], [4.236, 3.406, 9.463], [7.855, 0.94, 9.572], [3.704, 7.176, 9.93], [7.966, 3.348, 10.298], [4.646, 1.34, 10.662], [6.084, 6.805, 10.675], [3.042, 4.995, 10.758], [1.607, 7.929, 10.776], [7.084, 4.973, 11.659], [3.914, 3.211, 12.0], [6.342, 2.478, 11.635], [0.721, 1.728, 11.853], [1.384, 4.086, 11.993], [4.71, 5.662, 12.131], [7.857, 7.369, 12.06], [3.068, 0.81, 12.178], [2.238, 6.428, 12.288], [5.456, 0.096, 12.326], [5.75, 3.95, 13.335], [2.226, 2.493, 13.402], [0.429, 5.615, 13.43], [7.093, 1.158, 13.397], [3.886, 7.227, 13.618], [7.095, 4.88, 15.041], [3.91, 3.252, 14.757], [0.67, 1.723, 14.96], [5.498, 0.126, 14.934], [2.172, 6.444, 14.864], [3.048, 0.889, 14.871], [7.85, 7.38, 14.811], [4.749, 5.596, 14.844], [1.426, 4.065, 14.85], [6.282, 2.488, 15.063], [7.883, 3.308, 16.412], [4.616, 1.699, 16.339], [1.467, 0.081, 16.274], [6.306, 6.518, 16.296], [3.076, 4.822, 16.176], [4.658, 5.686, 17.526], [1.516, 4.059, 17.703], [6.211, 2.586, 17.755], [3.053, 0.82, 17.788], [7.924, 7.286, 17.697], [0.685, 1.684, 17.732], [5.38, 0.025, 17.704], [2.276, 6.455, 17.529], [7.133, 4.949, 17.819], [3.852, 3.303, 17.736]]}}, {"contact_face": "(100)", "contact_strains_percent": [6.8, 6.8], "area_angstrom2": 64.4, "formula": "Al30As32Co25Si40", "electron_barrier_eV": 0.74, "hole_barrier_eV": 1.25, "interface_energy_J_per_m2": 1.44, "rough_electron_barriers_at_the_semiconductors_upper_and_lower_faces_from_the_field_in_its_middle_eV": [0.87, 0.62], "depth_of_the_deepest_atom_whose_bonding_differs_from_the_bulks_angstrom": 5.6, "k_mesh": [4, 4, 1], "largest_force_eV_per_angstrom": 0.044, "relaxation_settled": true, "thickest_mixed_layer_angstrom": 0.0, "contact_atoms": 65, "contact_atoms_over_3.6_angstrom_from_the_semiconductors": 45, "structure_from_the_learned_potential": {"lattice_angstrom": [[8.028, 0.0, 0.0], [0.0, 8.028, 0.0], [-1.994, -2.011, 34.999]], "species": ["Co", "Co", "Co", "Co", "Si", "Si", "Si", "Si", "Si", "Si", "Si", "Si", "Co", "Co", "Co", "Co", "Al", "As", "As", "As", "As", "Al", "Al", "Al", "Al", "As", "As", "As", "As", "Al", "Al", "Al", "Al", "As", "As", "As", "As", "Al", "Al", "Al", "Al", "As", "As", "As", "As", "Al", "Al", "Al", "Al", "As", "As", "As", "As", "Al", "Al", "Al", "Al", "As", "As", "As", "As", "Al", "Al", "Al", "Al", "As", "As", "As", "As", "Al", "Al", "Al", "Al", "Al", "As", "As", "As", "As", "Co", "Co", "Co", "Co", "Co", "Si", "Si", "Si", "Si", "Si", "Si", "Si", "Si", "Co", "Co", "Co", "Co", "Si", "Si", "Si", "Si", "Si", "Si", "Si", "Si", "Co", "Co", "Co", "Co", "Si", "Si", "Si", "Si", "Si", "Si", "Si", "Si", "Co", "Co", "Co", "Co", "Si", "Si", "Si", "Si", "Si", "Si", "Si", "Si"], "cartesian_positions_angstrom": [[4.009, 8.035, -12.433], [-0.005, 8.024, -12.421], [-0.004, 4.028, -12.421], [4.01, 4.016, -12.431], [4.011, 2.011, -11.2], [1.997, 3.997, -11.17], [6.027, 8.039, -11.171], [1.997, 8.037, -11.171], [6.028, 4.0, -11.169], [4.01, 6.028, -11.172], [8.023, 6.029, -11.136], [-0.002, 2.014, -11.122], [2.033, 6.015, -9.994], [5.986, 6.018, -9.994], [5.959, 2.005, -9.955], [2.061, 2.001, -9.957], [4.012, 2.008, -8.64], [6.009, 7.987, -8.564], [2.013, 4.053, -8.561], [6.009, 4.057, -8.562], [2.012, 7.986, -8.564], [8.025, 0.021, -7.124], [8.025, 3.985, -7.122], [4.01, 4.18, -7.08], [4.01, 7.856, -7.086], [4.014, 6.02, -5.575], [4.015, 2.004, -5.777], [8.028, 6.018, -5.707], [8.027, 2.004, -5.677], [6.021, 2.007, -4.257], [6.021, 6.021, -4.257], [2.007, 2.007, -4.257], [2.007, 6.021, -4.257], [6.021, 4.014, -2.838], [6.021, 0.0, -2.838], [2.007, 4.014, -2.838], [2.007, 0.0, -2.838], [0.0, 0.0, -1.419], [0.0, 4.014, -1.419], [4.014, 0.0, -1.419], [4.014, 4.014, -1.419], [0.0, 2.007, 0.0], [0.0, 6.021, 0.0], [4.014, 2.007, 0.0], [4.014, 6.021, 0.0], [2.007, 6.021, 1.419], [2.007, 2.007, 1.419], [6.021, 6.021, 1.419], [6.021, 2.007, 1.419], [2.007, 0.0, 2.838], [2.007, 4.014, 2.838], [6.021, 0.0, 2.838], [6.021, 4.014, 2.838], [4.014, 4.014, 4.257], [4.014, 0.0, 4.257], [8.028, 4.014, 4.257], [8.028, 0.0, 4.257], [4.014, 6.023, 5.672], [4.014, 2.003, 5.671], [8.028, 6.036, 5.698], [8.028, 1.991, 5.697], [2.023, 2.001, 7.105], [2.024, 6.026, 7.106], [6.005, 2.001, 7.105], [6.005, 6.028, 7.106], [1.997, 4.012, 8.487], [6.033, 4.013, 8.484], [2.208, -0.0, 8.55], [5.824, 8.028, 8.55], [0.003, 0.001, 9.467], [4.016, 4.016, 9.836], [0.0, 4.016, 9.89], [5.774, 0.001, 11.109], [2.264, 0.003, 11.11], [8.024, 1.935, 11.179], [4.012, 1.97, 11.182], [8.023, 6.093, 11.178], [4.011, 6.058, 11.182], [4.012, 4.014, 12.534], [2.047, 6.072, 12.568], [2.045, 1.961, 12.569], [5.971, 1.959, 12.57], [5.97, 6.068, 12.569], [6.094, 4.014, 13.735], [1.933, 4.017, 13.738], [2.006, 0.001, 13.782], [8.024, 6.018, 13.778], [8.023, 2.014, 13.779], [6.022, -0.001, 13.783], [4.01, 6.088, 13.848], [4.01, 1.947, 13.848], [8.026, 4.013, 15.037], [-0.001, 8.027, 15.024], [4.012, 4.015, 15.053], [4.013, 0.002, 15.096], [2.024, 4.015, 16.28], [1.988, 0.001, 16.294], [6.005, 4.014, 16.282], [6.042, -0.0, 16.297], [0.005, 6.029, 16.302], [0.004, 1.998, 16.302], [4.02, 5.987, 16.327], [4.02, 2.043, 16.328], [6.028, 2.005, 17.556], [6.029, 6.018, 17.556], [2.004, 2.006, 17.554], [2.004, 6.019, 17.554], [0.005, 2.009, 18.811], [0.005, 6.02, 18.811], [4.02, 2.007, 18.816], [4.02, 6.023, 18.815], [6.032, 4.012, 18.811], [6.03, -0.001, 18.818], [2.01, 4.013, 18.806], [2.013, -0.0, 18.808], [4.02, -0.001, 20.07], [4.018, 4.012, 20.066], [0.004, -0.002, 20.073], [0.005, 4.012, 20.067], [6.028, 0.002, 21.348], [6.027, 4.016, 21.337], [2.014, 0.002, 21.317], [2.015, 4.015, 21.324], [4.029, 2.01, 21.317], [4.029, 6.017, 21.316], [0.007, 2.009, 21.316], [0.006, 6.018, 21.315]]}, "structure_relaxed_in_r2scan": {"lattice_angstrom": [[8.028, 0.0, 0.0], [0.0, 8.028, 0.0], [-1.991, -2.007, 34.953]], "species": ["Co", "Co", "Co", "Co", "Si", "Si", "Si", "Si", "Si", "Si", "Si", "Si", "Co", "Co", "Co", "Co", "Al", "As", "As", "As", "As", "Al", "Al", "Al", "Al", "As", "As", "As", "As", "Al", "Al", "Al", "Al", "As", "As", "As", "As", "Al", "Al", "Al", "Al", "As", "As", "As", "As", "Al", "Al", "Al", "Al", "As", "As", "As", "As", "Al", "Al", "Al", "Al", "As", "As", "As", "As", "Al", "Al", "Al", "Al", "As", "As", "As", "As", "Al", "Al", "Al", "Al", "Al", "As", "As", "As", "As", "Co", "Co", "Co", "Co", "Co", "Si", "Si", "Si", "Si", "Si", "Si", "Si", "Si", "Co", "Co", "Co", "Co", "Si", "Si", "Si", "Si", "Si", "Si", "Si", "Si", "Co", "Co", "Co", "Co", "Si", "Si", "Si", "Si", "Si", "Si", "Si", "Si", "Co", "Co", "Co", "Co", "Si", "Si", "Si", "Si", "Si", "Si", "Si", "Si"], "cartesian_positions_angstrom": [[4.008, 8.038, -12.43], [-0.003, 8.032, -12.42], [-0.003, 4.015, -12.419], [4.008, 4.008, -12.428], [4.011, 2.008, -11.208], [1.99, 4.0, -11.171], [6.025, 8.036, -11.173], [1.991, 8.039, -11.172], [6.026, 4.005, -11.172], [4.013, 6.024, -11.151], [8.02, 6.024, -11.11], [-0.002, 2.009, -11.131], [2.036, 6.02, -10.001], [5.983, 6.02, -9.995], [5.975, 2.007, -9.952], [2.048, 2.005, -9.948], [4.013, 2.006, -8.669], [5.996, 7.988, -8.569], [2.025, 4.053, -8.57], [5.996, 4.052, -8.569], [2.025, 7.985, -8.571], [8.025, 0.03, -7.147], [8.025, 3.98, -7.147], [4.011, 4.182, -7.092], [4.011, 7.856, -7.094], [4.014, 6.02, -5.577], [4.013, 2.006, -5.751], [8.027, 6.019, -5.717], [8.027, 2.006, -5.679], [6.021, 2.007, -4.257], [6.021, 6.021, -4.257], [2.007, 2.007, -4.257], [2.007, 6.021, -4.257], [6.021, 4.014, -2.838], [6.021, 0.0, -2.838], [2.007, 4.014, -2.838], [2.007, 0.0, -2.838], [0.0, 0.0, -1.419], [0.0, 4.014, -1.419], [4.014, 0.0, -1.419], [4.014, 4.014, -1.419], [0.0, 2.007, 0.0], [0.0, 6.021, 0.0], [4.014, 2.007, 0.0], [4.014, 6.021, 0.0], [2.007, 6.021, 1.419], [2.007, 2.007, 1.419], [6.021, 6.021, 1.419], [6.021, 2.007, 1.419], [2.007, 0.0, 2.838], [2.007, 4.014, 2.838], [6.021, 0.0, 2.838], [6.021, 4.014, 2.838], [4.014, 4.014, 4.257], [4.014, 0.0, 4.257], [8.028, 4.014, 4.257], [8.028, 0.0, 4.257], [4.013, 6.023, 5.673], [4.013, 2.005, 5.673], [8.027, 6.032, 5.69], [8.027, 1.996, 5.69], [2.016, 1.997, 7.116], [2.016, 6.03, 7.116], [6.01, 1.997, 7.116], [6.01, 6.031, 7.116], [1.991, 4.014, 8.494], [6.034, 4.014, 8.493], [2.214, -0.0, 8.556], [5.813, 8.028, 8.556], [-0.0, 0.0, 9.478], [4.013, 4.014, 9.858], [-0.002, 4.014, 9.923], [5.758, -0.0, 11.14], [2.27, 0.001, 11.139], [8.026, 1.913, 11.2], [4.013, 1.957, 11.183], [8.026, 6.116, 11.2], [4.012, 6.071, 11.183], [4.014, 4.014, 12.544], [2.05, 6.082, 12.576], [2.051, 1.948, 12.576], [5.975, 1.945, 12.577], [5.974, 6.082, 12.577], [6.062, 4.014, 13.76], [1.964, 4.015, 13.759], [1.999, 0.001, 13.801], [8.026, 6.029, 13.784], [8.026, 1.998, 13.784], [6.027, -0.0, 13.802], [4.012, 6.052, 13.852], [4.012, 1.975, 13.852], [8.027, 4.013, 15.017], [-0.0, 8.027, 15.032], [4.013, 4.013, 15.08], [4.013, -0.0, 15.087], [2.009, 4.013, 16.283], [1.993, -0.001, 16.291], [6.016, 4.013, 16.285], [6.034, -0.001, 16.294], [0.003, 6.024, 16.291], [0.002, 2.003, 16.291], [4.017, 6.0, 16.322], [4.017, 2.027, 16.323], [6.03, 2.007, 17.555], [6.03, 6.018, 17.555], [2.002, 2.008, 17.553], [2.002, 6.018, 17.553], [0.001, 2.016, 18.801], [0.001, 6.013, 18.801], [4.016, 2.02, 18.808], [4.016, 6.01, 18.808], [6.023, 4.012, 18.802], [6.032, -0.001, 18.801], [2.019, 4.013, 18.798], [2.013, -0.001, 18.791], [4.021, 0.001, 20.047], [4.017, 4.015, 20.056], [0.008, 0.001, 20.049], [0.009, 4.014, 20.053], [6.028, 0.002, 21.319], [6.023, 4.015, 21.326], [2.012, 0.002, 21.287], [2.015, 4.014, 21.313], [4.03, 2.007, 21.294], [4.031, 6.022, 21.294], [0.007, 2.004, 21.294], [0.007, 6.024, 21.293]]}}], "notes_on_the_results": {"notes": ["in cell 1 the two interfaces together are rich in the semiconductor's anions, as the search could choose among a face's endings and add atoms; a real contact with fewer to draw on could have another barrier", "the search could add or remove atoms at the chemical potentials given, as if from a reservoir, and the interface energy includes what that gained; had the two crystals been their only source, with pure elements left over, the same cells would give 2.04 J/m², or less if those elements reacted in turn"]}, "run_times": ["structure search with the learned potential PET-MAD, 5 runs (123 to 195 atoms): 695 to 1,062 s each on 16 vCPUs (AMD EPYC).", "r²SCAN relaxation in our DFT code, 4 runs (123 to 195 atoms): 132 to 265 s each on 16 vCPUs (AMD EPYC, Intel Xeon).", "r²SCAN single point in our DFT code (140 atoms): 353 s on 16 vCPUs (AMD EPYC).", "r²SCAN single point in our DFT code (195 atoms): 319 s on 60 vCPUs (AMD EPYC).", "r²SCAN single point in our DFT code, 2 runs (123 to 127 atoms): 177 to 187 s each on 16 vCPUs (AMD EPYC)."]}